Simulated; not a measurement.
{"formula": "Ba3Si4P6", "space_group": "P2_1/m", "property": "point defect", "of": {"defect": "Ba vacancy", "site": ["Ba", "2e", 0.9083, 0.25, 0.6371]}, "method": {"name": "r²SCAN supercell at one k-point, searched from several starting structures in PBEsol, corrected for its size, and set against HSE06's band edges", "program": "VASP 6.6.1, with our DFT code for the band edges and the permittivity, and pydefect 0.10.1 for the correction", "known_error": "This sort of defect wasn't checked systematically, but donors' levels deeper than 0.1 eV were 0.4 eV from measured ones on average, and anion vacancies' 0.6 eV; formation energies were 0.5 eV off for Schottky and Frenkel pairs, nearly all in halides, and a like calculation of neutral oxygen vacancies was 0.8 eV off."}, "notes": ["Two or more of the vacancy's holes can bond the anions around it in many ways, and the search began from few of those. In our tests on cations' vacancies a wider one lowered some states by over 1 eV, and changed the stable charges of 25 of 38, mostly by adding a positive one low in the gap. So at the charges that hold that many holes the energy may be too high, and a stable charge or a level may be missing or wrong. Whether a charge more positive than −1 is stable isn't known, since that turns on an energy that this method can't give."], "caution": "Some of these results are doubtful; see the notes after them.", "values": {"host_band_gap_eV": 1.08, "stable_charges": [-1, -2], "further_charges_may_be_stable": true, "transition_levels": [{"charges": "-1/-2", "above_valence_band_eV": null, "below_conduction_band_eV": null}], "formation_energy_with_fermi_level_at_valence_band_top_eV": {"-1": null, "-2": 2.0}, "formation_energy_with_fermi_level_in_mid_gap_eV": 0.92, "growth_for_these_energies": {"favours_the_defect": "most", "chemical_potentials_from_elements_at_0_K_eV": {"Ba": -2.76}, "in_equilibrium_with": ["solid BaSiP₂ from Alexandria", "solid BaSi₇P₁₀ from OQMD"]}, "opposite_growth": {"chemical_potentials_from_elements_at_0_K_eV": {"Ba": -2.02}, "in_equilibrium_with": ["solid BaSi₂P₂ (structure by analogy)", "solid Ba₃Si₂P₄ (structure by analogy)"], "adds_to_formation_energy_eV": 0.74}}, "structure": {"cell": {"a": 7.548, "b": 7.334, "c": 11.597, "beta": 99.36}, "sites": [["Ba", "2e", 0.0016, 0.25, 0.0062], ["Ba", "2e", 0.4124, 0.25, 0.6481], ["Ba", "2e", 0.9083, 0.25, 0.6371], ["Si", "2e", 0.3228, 0.25, 0.2974], ["Si", "2e", 0.8261, 0.25, 0.2974], ["Si", "4f", 0.4773, 0.5785, 0.9097], ["P", "2e", 0.1036, 0.25, 0.413], ["P", "2e", 0.6031, 0.25, 0.4133], ["P", "4f", 0.2024, 0.5022, 0.8178], ["P", "4f", 0.2936, 0.0023, 0.1822]], "relaxed_in": "r²SCAN", "starting_structure": "a measured one from the Crystallography Open Database"}, "ground_state": {"method": "r²SCAN", "program": "our DFT code", "energy_above_hull_meV_per_atom": 0, "magnetic_order": "none"}, "notes_on_the_results": {"notes": ["Charges from +2 to −2 were calculated, in a supercell of 52 atoms whose images lie 10.5 Å apart. There, at one mean-value k-point, away from Γ, VASP relaxed ten defect structures with PBEsol, and then, with r²SCAN, the best at each charge that the defect held. A relaxation stops, often at its first step in the second functional, once it is predicted to gain under 4 meV more in the first or 8 meV in the second, and that gain is counted. One that runs out of steps may have up to 50 meV left. The size correction (after Kumagai and Oba) uses a static permittivity of 15 to 92 by axis. Of three sites it is on the one that is lowest at a charge of 0, by 0.12 and 0.52 eV in PBEsol. Its other charges were started only there, and on another site its levels may differ.", "Aligned by the mean electrostatic potential, HSE06's valence-band top lies 0.29 eV below r²SCAN's, and its conduction-band bottom 0.14 eV above r²SCAN's, whose gap is 0.65 eV with the supercell's settings. Unless it is said below, a deep level stays put while those edges move, so its depth changes by that edge's shift.", "The level (−1/−2) isn't settled: at a charge of −1, its hole might trap itself in so polar a crystal, and no distortion that would trap it was calculated. It isn't known whether the defect can turn positive.", "At a charge of −2, its 8 nearest P (at first 3.18 to 3.71 Å away) move by up to 0.3 Å outwards, and its 2 nearest Ba (at first 3.78 Å away) move about 0.3 Å inwards.", "These further numbers aren't settled. With a calculated band mass of 0.5 free-electron masses, a hydrogen-like model would bind the hole at a charge of −1 by roughly 0.036 eV.", "These numbers aren't settled, and are only for information. With the Fermi level at the valence-band top, the formation energy came out at 1.96 eV or less at a charge of 0 and 1.96 eV or less at −1. A bound isn't a run's energy, but that of the next charge with a weakly bound carrier added.", "With the Fermi level less than 0.08 eV below the conduction-band bottom its energy is below zero, so it would form until it had pushed the Fermi level back.", "The remaining notes are on the crystal's structure and ground state.", "At its size, the gap in r²SCAN is typically 20 to 40% too narrow, by our tests, and can be under half the real one."]}, "run_times": {"this_property": ["Our DFT code, r²SCAN single point (26 atoms, 18 k-points): 10 s on 4 vCPUs (Intel Xeon 6975P-C).", "Our DFT code, HSE06 single point with band energies (26 atoms, 24 k-points, bands at 1 k-point): 2.7 min on 32 vCPUs (Intel Xeon).", "Our DFT code, r²SCAN single point with band energies (26 atoms, 32 k-points, bands at 4 k-points): 23 s on 4 vCPUs (Intel Xeon Platinum 8488C).", "Our DFT code, r²SCAN DFPT Γ-point phonons, permittivity and Born charges with their ground state (26 atoms, 60 k-points, further k-points of its own for the field's response): 5.7 min on 16 vCPUs (AMD EPYC).", "Our DFT code, r²SCAN DFPT Γ-point phonons with their ground state (26 atoms, 224 k-points): 13 s on one H100 GPU.", "pydefect, finite-size charge corrections, 7 runs: 2 to 3 s each on 4 vCPUs, summing to 16 s.", "Its runs, timed or not, include those on the perfect crystal, and any on an element, but not those behind its hull of competing phases."]}}